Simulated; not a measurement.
{"formula": "Fe2CoPd5", "space_group": "Pbam", "property": "plasma frequency and Fermi velocity", "method": {"name": "r²SCAN", "program": "The DFT code and BoltzTraP2 26.3.1", "known_error": "In our tests on 28 metals, its plasma frequencies missed the measured ones by 13% in the median and were mostly too high, most of all in the magnets Fe and FeSn, at 1.7 and 2.6 times the measured."}, "notes": ["BoltzTraP2 interpolated the bands from 2771 irreducible k-points. The sums over the Fermi surface are at 300 K, without spin–orbit coupling. The plasma frequency is Drude's, unscreened. All electrons are taken to have one mean free path λ, which isn't calculated. Correlations that make electrons heavier are left out.", "These are the figures of the magnetic order that is given, and can change much with that order.", "The remaining notes are on the crystal's structure and ground state.", "r²SCAN puts the magnetic metals Cr, Fe and Co too low in energy beside many of their compounds, so one that has been made can seem unstable, most of all where that element is among its competing phases.", "r²SCAN can give a metal moments that are too large, or that the real one lacks, and can choose the wrong order."], "structure": {"cell": {"a": 5.4, "b": 10.804, "c": 3.81}, "sites": [["Fe", "4g", 0.2485, 0.1217, 0], ["Co", "2b", 0, 0, 0.5], ["Pd", "2d", 0, 0.5, 0.5], ["Pd", "4g", 0.2378, 0.8801, 0], ["Pd", "4h", 0.0131, 0.2455, 0.5]], "relaxed_in": "r²SCAN", "starting_structure": "a calculated one from the Alexandria database"}, "values": {"plasma_frequency_eV": 5.04, "rms_fermi_velocity_1e5_m_per_s": 5.45, "resistivity_times_mean_free_path_1e-16_ohm_m2": 13.8, "lowest_plasma_frequency_eV": 4.75, "highest_plasma_frequency_eV": 5.32, "resistivity_times_mean_free_path_along_best_axis_1e-16_ohm_m2": 12.5, "resistivity_times_mean_free_path_along_worst_axis_1e-16_ohm_m2": 17.0, "spin_polarisation_of_current_percent": 67}, "ground_state": {"method": "r²SCAN", "program": "dft", "energy_above_hull_meV_per_atom": 36, "magnetic_order": "ferromagnetic"}, "notes_on_the_results": {"notes": ["The plasma frequency is 5.32 eV along a, 5.02 along b and 4.75 along c, with a root mean square of 5.04.", "The resistivity times λ is 12.5 × 10⁻¹⁶ Ω m² along a, 12.8 along c and 17.0 along b, with a harmonic mean of 13.8.", "The mean plasma frequency is 4.60 eV for the majority spin and 2.06 eV for the minority spin, which add in squares. In these sums the two spins have 0.12 and 0.33 states per eV and atom, with root-mean-square velocities of 9.71 and 2.59 × 10⁵ m/s. With one relaxation time, the current's spin polarisation is 67%, in favour of the majority spin."]}, "run_times": {"this_property": ["r²SCAN single point with band energies, 29 runs (16 atoms, 420 k-points, spin-polarised): from 37 s (bands at 160 k-points) to 3.3 min (bands at 231 k-points) on 16 vCPUs, summing to 53 min.", "BoltzTraP2, band interpolation and Boltzmann transport, 5 runs (16 atoms): from 26 s (21 bands, 414 irreducible k-points) to 74 s (22 bands, 2,771 irreducible k-points) on 4 vCPUs (AMD EPYC), summing to 3.5 min.", "Together these used 14 vCPU-hours."]}}